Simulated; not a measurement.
{"step": "Mo(PF3)5* → Mo(PF3)4* + PF3*", "face": "hexagonal MoSi₂(10-11)", "about": "Part of a network of reactions for the thermal atomic layer deposition of MoSi2 on itself. The slab was cut from the crystal at rev-vdW-DF2's lattice (a = 4.612, c = 6.600 Å), and is 6.8 Å thick, with its lowest 45% of atoms held and Si outermost. In rev-vdW-DF2 it had the lowest surface energy, by only 0.7%, of 24 endings of 6 low-index faces that aren't polar, each in its smallest cell, at chemical potentials midway between those of the film's equilibria with its two neighbouring solids. In rev-vdW-DF2's tests of this slab with Cl, CO and an adatom, a finer k-mesh than the energies' moved an energy of adsorption by up to 0.02 eV (1.5%), a wider cell (where the site was the same) by 0.02 eV (1.3%), and more held layers by 0.03 eV (2.0%), where the percentages are of those energies' mean size. The solid MoSi2 of a cycle's reactions is the usual form, against which this one's static energy is +0.028 eV an atom in rev-vdW-DF2. The film is taken to be this form of the crystal, though it may grow in another, or be amorphous.", "method": "Plane-wave PAW DFT in our DFT code. rev-vdW-DF2 made the structures and vibrations, from starts that learned potentials proposed, and r²SCAN+rVV10, optB88-vdW and RPBE are single points on those structures. optB88-vdW is close kin to rev-vdW-DF2, so their agreement shows little, and RPBE has no dispersion, so it binds large fragments too weakly. A star marks what is adsorbed. Each fragment is alone in its cell on a clean face, where a film that grows is crowded and rough. Energies are electronic, with no zero-point energy unless they say so. The slab is Mo30Si70, with its lowest 45 atoms held, in a cell of 1.78 nm² by 25 Å, with a dipole correction. Its k-mesh is 2×2 shifted for structures and 2×2 shifted for energies, which are extrapolated from a Gaussian smearing of 0.2 eV. Each energy had a search for lower electronic states. rev-vdW-DF2's also tested for a magnet, and the other methods have spin only where it found one. Wavenumbers are with the slab held still, so by the reduced mass the stretch of a bond to one of its atoms is too low, by up to about half where that atom is much the lighter. Reactants and products are each at their lowest found, and apart, from runs that aren't among those timed here. Atoms count as bonded within 1.22 times the sum of their covalent radii plus 0.1 Å, and hollows of different stacking aren't told apart.", "search": "The learned potential PET-MAD began 18 scans and 40 guesses with the bonds half made, and refined the lowest, which it also tried at 24 other places. Another learned potential climbed from 32 copies of the lowest tops. DFT tried 4 of the lowest paths, and a lower one may exist. Moves between sites and conformers are taken to be faster than the step. One calculator jumped between all these structures, which is the likely cause of any warning on its trajectory's energy.", "known_errors": ["Against 15 barriers of small molecules on Ru, Rh, Ir and NiAl, derived from measurements (three are those of functionals that match molecular beams, one of them RPBE), the mean absolute error was 0.41 eV (46% of the mean size) in rev-vdW-DF2, 0.50 (55%) in r²SCAN+rVV10, 0.35 (39%) in optB88-vdW and 0.16 (18%) in RPBE. On average rev-vdW-DF2 put the 7 from the gas 0.56 eV (77%) too low, the 5 splittings on the surface 0.29 eV (31%) too low and the 3 recombinations 0.28 eV (22%) too high. In rev-vdW-DF2, 29 differences between them of over 0.2 eV (0.87 on average) were 58% off, and 86% had the right sign. So rev-vdW-DF2 missed our pass mark (0.2 eV and 25%, with differences under 50% off and 85% right in sign). RPBE met it. Trends between faces are barely tested. No measured case had a halogen, a precursor or a large ligand, or was on Mo or a silicide.", "In all 26 whole reactions that were checked against tabulated enthalpies (of metal halides, carbonyls and RuO₄), all four methods put the way from the gaseous precursor to the film too far uphill, by a mean 1.6 to 1.9 eV a molecule (47% to 57% of the mean size). Their spread doesn't show this error, and how it's shared among the steps is unknown.", "A random 162 steps were searched again on PET-MAD alone, about three times as hard and from another seed. In rev-vdW-DF2 its top was over 0.1 eV lower (about 14% of a typical barrier) in 24, and that much higher in 11. Only 10 of the lower ones were converged saddles that lead to the products, and those were at most 0.5 eV lower.", "As a test of the program alone, VASP made r²SCAN+rVV10 single points on the same structures for 1099 steps of smaller fragments without spin. Its barriers differed from our DFT code's by a mean 0.004 eV (0.6% of their mean size), and by at most 0.03."], "outcome": "The top is a saddle that was converged on DFT's forces, with a negative curvature along its mode. DFT relaxations from its two sides gave the structures before and after it. Those could stop at 0.05 eV/Å, so either may be a shelf and no true minimum.", "top_above_the_reactants_eV": {"rev-vdW-DF2": 0.77, "r²SCAN+rVV10": 0.84, "optB88-vdW": 0.74, "RPBE": 0.65, "range": "0.19 eV, 25% of their mean size (0.10 eV without RPBE)"}, "reaction_energy_eV": {"rev-vdW-DF2": -0.65, "r²SCAN+rVV10": -0.86, "optB88-vdW": -0.44, "RPBE": -0.44, "range": "0.42 eV, 70% of their mean size (0.42 eV without RPBE)", "signs": "agree"}, "rates": {"about": "By transition-state theory, at kT/h over the highest in free energy of the top and the two sides, with no tunnelling, diffusion or count of equivalent paths. Where two fragments meet, a constant is per site, and is to be multiplied by both coverages. The adsorbate's atoms vibrate harmonically on a rigid slab, with imaginary modes and those under 50 cm⁻¹ raised to that, which understates the entropy of what is loosely bound.", "°C": [200, 300, 400], "forward": {"rev-vdW-DF2_zero_point_change_to_the_top_eV": -0.04, "rev-vdW-DF2_prefactor_over_the_top_at_300_°C_per_s": "3.3e+13", "log10_rate_constant_per_s": {"rev-vdW-DF2": [5.7, 7.1, 8.1], "r²SCAN+rVV10": [4.9, 6.5, 7.6], "optB88-vdW": [6.0, 7.3, 8.3], "RPBE": [7.0, 8.2, 9.0], "range": [2.1, 1.7, 1.4], "range_without_RPBE": [1.1, 0.8, 0.7]}}, "backward": {"rev-vdW-DF2_zero_point_change_to_the_top_eV": -0.03, "rev-vdW-DF2_prefactor_over_the_top_at_300_°C_per_s": "1.0e+14", "log10_rate_constant_per_s": {"rev-vdW-DF2": [-0.8, 1.8, 3.7], "r²SCAN+rVV10": [-3.8, -0.6, 1.6], "optB88-vdW": [1.7, 3.9, 5.5], "RPBE": [2.8, 4.8, 6.2], "range": [6.6, 5.4, 4.6], "range_without_RPBE": [5.5, 4.5, 3.9]}}}, "in_rev-vdW-DF2": {"apart": {"Mo(PF3)5*": "Mo to 1 Si", "Mo(PF3)4*": "Mo to 3 Si", "PF3*": "P to 1 Mo"}, "along_the_path": {"before": {"eV_against_the_top_on_the_structures_mesh": -0.75, "parting_Mo1–P19_Å": 2.39, "bonded": "Mo to 1 Si"}, "top": {"eV_against_the_top_on_the_structures_mesh": 0.0, "parting_Mo1–P19_Å": 3.57, "bonded": "Mo to 2 Si"}, "after": {"eV_against_the_top_on_the_structures_mesh": -0.61, "parting_Mo1–P19_Å": 6.85, "bonded": "Mo to 3 Si"}}, "at_the_top": {"bonds_to_the_slab_Å": {"Mo1–Si(s)": [2.69, 2.87]}, "own_bonds_Å": {"Mo1–P3": 2.37, "F2–P3": 1.58, "P3–F4": 1.59, "P3–F5": 1.58, "Mo1–P7": 2.36, "F6–P7": 1.59, "P7–F8": 1.57, "P7–F9": 1.58, "Mo1–P11": 2.25, "F10–P11": 1.59, "P11–F12": 1.59, "P11–F13": 1.58, "Mo1–P15": 2.38, "F14–P15": 1.58, "P15–F16": 1.58, "P15–F17": 1.59, "F18–P19": 1.59, "P19–F20": 1.59, "P19–F21": 1.59}, "bader_charge_e": -0.18, "bader_charges_e": {"Mo1": 0.6, "F2": -0.79, "P3": 2.2, "F4": -0.81, "F5": -0.82, "F6": -0.79, "P7": 2.24, "F8": -0.78, "F9": -0.78, "F10": -0.81, "P11": 2.19, "F12": -0.81, "F13": -0.79, "F14": -0.82, "P15": 2.21, "F16": -0.79, "F17": -0.8, "F18": -0.81, "P19": 2.34, "F20": -0.78, "F21": -0.79}, "work_function_eV": {"clean": 5.08, "with_it": 5.4}, "largest_move_of_a_slab_atom_Å": 0.09, "wavenumbers_cm-1": "46i 22 24 27 33 39 41 47 50 54 58 62 68 71 74 83 86 98 104 127 134 168 181 188 196 199 205 218 219 221 286 295 320 322 336 337 352 353 362 371 378 382 394 452 471 479 487 507 768 772 775 784 791 795 798 802 805 806 812 817 822 850 873", "structure_Å": "Mo1 0.00 0.00 2.49; F2 -0.58 -2.90 4.13; P3 -0.13 -2.36 2.71; F4 1.16 -3.27 2.57; F5 -1.14 -3.28 1.89; F6 1.89 -1.18 5.05; P7 0.66 -0.21 4.75; F8 -0.33 -0.78 5.82; F9 1.17 1.02 5.60; F10 -3.09 1.27 2.54; P11 -2.18 0.06 3.05; F12 -3.17 -1.11 2.62; F13 -2.64 0.13 4.56; F14 -0.94 3.37 2.17; P15 0.00 2.34 2.91; F16 -0.41 2.79 4.37; F17 1.35 3.17 2.81; F18 4.43 1.58 2.13; P19 3.50 0.57 2.93; F20 3.63 1.29 4.34; F21 4.57 -0.58 3.18; Si(s) -0.91 -0.67 0.05; Si(s) 0.54 1.37 0.03"}}, "notes": ["Whatever has over nine atoms other than H is in a wider cell than the rest. Each energy is taken against its own cell's clean slab."], "run_times": ["a search for a fragment's poses with the learned potential PET-MAD (121 atoms): 2,068 s on 16 vCPUs (Intel Xeon).", "a search for a step's saddles with the learned potential PET-MAD (121 atoms): 1,570 s on 16 vCPUs (Intel Xeon).", "rev-vdW-DF2 search for a saddle and its ends in our DFT code, with the learned potential PET-MAD choosing the steps, 2 runs (121 atoms): 2,227 to 7,593 s each on 16 vCPUs (AMD EPYC, Intel Xeon).", "rev-vdW-DF2 relaxation of a slab in our DFT code (100 atoms): 159 s on 16 vCPUs (Intel Xeon).", "rev-vdW-DF2 single point on a slab in our DFT code, with a search for lower electronic states, 3 runs (100 to 121 atoms): 22 to 333 s each on 16 vCPUs (AMD EPYC, Intel Xeon).", "r²SCAN+rVV10 single point on a slab in our DFT code, with a search for lower electronic states, 2 runs (100 to 121 atoms): 117 to 258 s each on 16 vCPUs (AMD EPYC, Intel Xeon).", "optB88-vdW single point on a slab in our DFT code, with a search for lower electronic states, 2 runs (100 to 121 atoms): 34 to 46 s each on 16 vCPUs (AMD EPYC).", "RPBE single point on a slab in our DFT code, with a search for lower electronic states, 2 runs (100 to 121 atoms): 27 to 67 s each on 16 vCPUs (AMD EPYC, Intel Xeon).", "searches for saddles and their ends with a learned potential, and not DFT (121 atoms): 44 s on one shared H100.", "rev-vdW-DF2 force constants of an adsorbate by finite differences in our DFT code, 4 runs (121 atoms): 638 to 1,408 s each on 16 vCPUs (AMD EPYC, Intel Xeon)."]}